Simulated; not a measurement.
{"formula": "Fr2TaSCl5", "space_group": "I4mm", "property": "relaxed structure and formation energy", "method": {"name": "r²SCAN+rVV10", "program": "dft", "known_error": "On compounds with a large volume per atom in our tests, it missed measured formation enthalpies by 0.06 eV per atom and volumes by 1.7% on average."}, "notes": ["A learned potential took the relaxation's first steps, and DFT finished it. No distortion of lower symmetry was looked for, except any that an order of spins or orbitals brings, so the crystal may be unstable against one.", "The values with spin–orbit coupling rest on a further run, with no atom moved. All the others leave it out.", "The hull is built from a list of measured and predicted phases of these elements, in the same method. Most of those were relaxed by a learned potential and then loosely by DFT, which in a few left the potential's cell as it was.", "A label such as Cl1 counts that element's sites, in the structure's order.", "Our list of phases has no other structure of this formula, so none was compared.", "Nearly all the compounds of Fr from which the hull is built are copies of like elements' compounds, so a missing competing phase is likelier than usual.", "Francium has no stable isotope, so this crystal is radioactive.", "The gap of a halide in r²SCAN+rVV10 is typically 25 to 35% too narrow, by our tests."], "structure": {"cell": {"a": 7.264, "c": 10.622}, "sites": [["Fr", "4b", 0, 0.5, 0], ["Ta", "2a", 0, 0, 0.2295], ["S", "2a", 0, 0, 0.022], ["Cl", "2a", 0, 0, 0.4733], ["Cl", "8c", 0.2331, 0.2331, 0.2527]], "relaxed_in": "r²SCAN+rVV10", "before_relaxation": {"source": "a guess, made by putting other elements into another crystal's structure, with its cell estimated from like compounds, by learned potentials and a fit to DFT's volumes", "space_group": "I4mm", "cell": {"a": 7.322, "c": 10.875}, "sites": [["Fr", "4b", 0, 0.5, 0], ["Ta", "2a", 0, 0, 0.2288], ["S", "2a", 0, 0, 0.0231], ["Cl", "2a", 0, 0, 0.4709], ["Cl", "8c", 0.2339, 0.2339, 0.2517]]}}, "values": {"formation_energy_eV_per_atom": -1.942, "energy_above_hull_meV_per_atom": 0, "band_gap_eV": 2.61, "gap_is_direct": false, "least_direct_gap_eV": 2.7, "density_g_per_cm3": 4.96, "volume_Å3_per_atom": 31.14, "magnetic_order": "none", "formation_energy_with_spin_orbit_eV_per_atom": -1.94, "band_gap_with_spin_orbit_eV": 2.54, "least_direct_gap_with_spin_orbit_eV": 2.64, "dimensions_of_bonding": 3, "is_polar": true, "nearest_neighbours_Å": {"Ta–S": 2.2, "Ta–Cl": 2.41, "Fr–S": 3.64}, "neighbours": {"Fr": "2 S at 3.64 Å and 10 Cl (2 at 3.64, 4 at 3.68 and 4 at 3.72 Å) [FrS₂Cl₁₀ cuboctahedron]", "Ta": "1 S at 2.20 Å and 5 Cl (4 at 2.41 and 1 at 2.59 Å) [TaSCl₅ octahedron, uneven bonds, angles 84 to 96°]", "S": "1 Ta at 2.20 Å and 4 Fr at 3.64 Å", "Cl1": "1 Ta at 2.59 Å and 4 Fr at 3.64 Å", "Cl2": "1 Ta at 2.41 Å and 4 Fr (2 at 3.68 and 2 at 3.72 Å)"}, "lowest_mixture_of_other_formulas": [{"formula": "FrTaCl6", "space_group": "C2/c", "share_of_atoms": 0.533, "formation_energy_eV_per_atom": -1.909, "structure_is_by_analogy": true}, {"formula": "FrCl", "space_group": "Pm-3m", "share_of_atoms": 0.311, "formation_energy_eV_per_atom": -2.266, "structure_is_by_analogy": true}, {"formula": "TaS3", "space_group": "P2_1/m", "share_of_atoms": 0.089, "formation_energy_eV_per_atom": -0.964, "structure_is_from": "the Materials Project"}, {"formula": "TaS2", "space_group": "P6_3/mmc", "share_of_atoms": 0.067, "formation_energy_eV_per_atom": -1.209, "structure_is_from": "the Materials Project"}], "energy_above_that_mixture_meV_per_atom": -52}, "notes_on_the_results": {"notes": ["The formation energy is relative to bcc Fr (a calculated form, as the solid has never been made), bcc Ta, orthorhombic S₈ and Cl₂ molecules.", "The relaxed crystal is itself among the listed phases, one built by analogy with a form of Cs₂TaSCl₅.", "No moments survive from a start with parallel spins.", "The band gap is indirect, from Γ to the zone-boundary point k = (0, 0, 1). The least direct gap lies at Γ. Here k is in the reciprocal axes of the conventional cell."]}, "run_times": {"relaxation_and_ground_state": ["The learned potential PET-MAD, first guess at the structure, which DFT may not use (9 atoms): 10 s on 4 vCPUs (AMD EPYC).", "r²SCAN+rVV10 single point, 3 runs (9 atoms): from 33 s (3×3×3 k-mesh) to 75 s (3×3×3 k-mesh, spin-polarised) on 4 vCPUs, summing to 2.8 min.", "r²SCAN+rVV10 relaxation (9 atoms, 3×3×3 k-mesh, 7 steps): 91 s on 4 vCPUs (AMD EPYC).", "r²SCAN+rVV10 single point with band energies, 2 runs (9 atoms, 75 k-points): 45 s (bands at 12 k-points) and 92 s (bands at 43 k-points) on 4 vCPUs (Intel Xeon).", "r²SCAN+rVV10+SOC single point with band energies (9 atoms, 3×3×3 k-mesh, bands at 9 k-points): 23 s on 16 vCPUs (AMD EPYC).", "Together these used 33 vCPU-minutes."]}}